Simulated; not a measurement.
{"formula": "Zr2ON2", "space_group": "P1", "property": "relaxed structure and formation energy", "method": {"name": "r²SCAN", "program": "dft", "known_error": "On compounds other than oxides and halides in our tests, it missed measured formation enthalpies by 0.06 eV per atom and volumes by 1.6% on average. Its competing phases and elements may have used any of our builds. Put on one zero, their energies agreed within 0.13 meV per atom in nine of ten, but about one magnetic run in fifty ended in another state."}, "notes": ["A learned potential took the relaxation's first steps, and DFT finished it. No distortion of lower symmetry was looked for, except any that an order of spins or orbitals brings, so the crystal may be unstable against one.", "The hull is built from a list of measured and predicted phases of these elements, in the same method. Most of those were relaxed by a learned potential and then loosely by DFT, which in a few left the potential's cell as it was.", "In our tests the cohesive energies of 22 transition metals missed by 0.4 eV per atom on average, and a compound carries its elements' errors in proportion.", "A label such as Zr1 counts that element's sites, in the structure's order.", "The formation energy is relative to ω-Zr (lower in r²SCAN than its usual form), O₂ molecules and N₂ molecules.", "The gap in r²SCAN is typically 20 to 30% too narrow, by our tests."], "structure": {"cell": {"a": 8.772, "b": 8.79, "c": 8.79, "alpha": 109.54, "beta": 109.58, "gamma": 109.24}, "sites": [["Zr", "1a", 0, 0, 0], ["Zr", "1a", 0.0068, 0.5084, 0.5048], ["Zr", "1a", 0.0382, 0.2218, 0.7487], ["Zr", "1a", 0.2224, 0.6781, 0.959], ["Zr", "1a", 0.2477, 0.9625, 0.7192], ["Zr", "1a", 0.256, 0.4627, 0.2156], ["Zr", "1a", 0.2833, 0.2532, 0.4573], ["Zr", "1a", 0.4656, 0.7121, 0.6812], ["Zr", "1a", 0.5044, 0.4338, 0.9285], ["Zr", "1a", 0.5115, 0.9443, 0.4224], ["Zr", "1a", 0.5323, 0.2202, 0.2489], ["Zr", "1a", 0.7083, 0.185, 0.9609], ["Zr", "1a", 0.7449, 0.46, 0.706], ["Zr", "1a", 0.7537, 0.9701, 0.2119], ["Zr", "1a", 0.799, 0.7573, 0.4739], ["Zr", "1a", 0.9705, 0.7193, 0.1848], ["O", "1a", 0.2194, 0.7083, 0.2242], ["O", "1a", 0.2398, 0.1971, 0.6708], ["O", "1a", 0.4912, 0.9791, 0.6772], ["O", "1a", 0.5199, 0.6975, 0.4498], ["O", "1a", 0.7074, 0.6977, 0.1775], ["O", "1a", 0.7987, 0.2406, 0.2464], ["O", "1a", 0.9835, 0.2445, 0.9767], ["O", "1a", 0.9979, 0.7444, 0.9459], ["N", "1a", 0.0168, 0.9573, 0.7511], ["N", "1a", 0.0247, 0.9988, 0.2609], ["N", "1a", 0.0262, 0.7348, 0.4419], ["N", "1a", 0.2036, 0.4568, 0.4345], ["N", "1a", 0.267, 0.743, 0.7593], ["N", "1a", 0.285, 0.2324, 0.202], ["N", "1a", 0.3017, 0.4817, 0.9908], ["N", "1a", 0.4823, 0.2053, 0.9818], ["N", "1a", 0.4821, 0.9363, 0.1691], ["N", "1a", 0.5148, 0.1959, 0.4905], ["N", "1a", 0.523, 0.5135, 0.7274], ["N", "1a", 0.7228, 0.9309, 0.9422], ["N", "1a", 0.7367, 0.5029, 0.4732], ["N", "1a", 0.773, 0.4391, 0.959], ["N", "1a", 0.7863, 0.0122, 0.4854], ["N", "1a", 0.9814, 0.425, 0.7029]], "relaxed_in": "r²SCAN", "before_relaxation": {"source": "a calculated one from the Materials Project", "space_group": "P1", "cell": {"a": 8.776, "b": 8.793, "c": 8.795, "alpha": 109.54, "beta": 109.58, "gamma": 109.25}, "sites": [["Zr", "1a", 0, 0, 0], ["Zr", "1a", 0.007, 0.5086, 0.5049], ["Zr", "1a", 0.0383, 0.2219, 0.7488], ["Zr", "1a", 0.2225, 0.6782, 0.959], ["Zr", "1a", 0.2477, 0.9626, 0.719], ["Zr", "1a", 0.2559, 0.4628, 0.2156], ["Zr", "1a", 0.2836, 0.2534, 0.4573], ["Zr", "1a", 0.4658, 0.7122, 0.681], ["Zr", "1a", 0.5046, 0.4339, 0.9284], ["Zr", "1a", 0.5117, 0.9443, 0.4223], ["Zr", "1a", 0.5324, 0.2204, 0.2489], ["Zr", "1a", 0.7082, 0.1849, 0.9609], ["Zr", "1a", 0.7451, 0.4599, 0.706], ["Zr", "1a", 0.754, 0.9704, 0.212], ["Zr", "1a", 0.7992, 0.7574, 0.4738], ["Zr", "1a", 0.9705, 0.7193, 0.1847], ["O", "1a", 0.2194, 0.7083, 0.224], ["O", "1a", 0.24, 0.1973, 0.6707], ["O", "1a", 0.4912, 0.9789, 0.6769], ["O", "1a", 0.52, 0.6974, 0.4495], ["O", "1a", 0.7075, 0.6979, 0.1773], ["O", "1a", 0.7989, 0.2409, 0.2465], ["O", "1a", 0.9835, 0.2445, 0.9769], ["O", "1a", 0.998, 0.7445, 0.946], ["N", "1a", 0.0169, 0.9575, 0.7511], ["N", "1a", 0.0249, 0.999, 0.2609], ["N", "1a", 0.0263, 0.735, 0.4418], ["N", "1a", 0.2038, 0.4571, 0.4346], ["N", "1a", 0.2671, 0.7432, 0.7594], ["N", "1a", 0.2852, 0.2325, 0.202], ["N", "1a", 0.3018, 0.4816, 0.9908], ["N", "1a", 0.4822, 0.2052, 0.9818], ["N", "1a", 0.4823, 0.9364, 0.1691], ["N", "1a", 0.515, 0.196, 0.4903], ["N", "1a", 0.5232, 0.5136, 0.7273], ["N", "1a", 0.7227, 0.9309, 0.9423], ["N", "1a", 0.737, 0.5031, 0.4734], ["N", "1a", 0.7729, 0.439, 0.9589], ["N", "1a", 0.7865, 0.0124, 0.4854], ["N", "1a", 0.9817, 0.4251, 0.7031]]}}, "values": {"formation_energy_eV_per_atom": -2.399, "energy_above_hull_meV_per_atom": 6, "cohesive_energy_eV_per_atom": 7.16, "band_gap_eV": 2.05, "gap_is_direct": false, "least_direct_gap_eV": 2.07, "density_g_per_cm3": 5.76, "volume_Å3_per_atom": 13.05, "magnetic_order": "none", "dimensions_of_bonding": 3, "is_polar": true, "nearest_neighbours_Å": {"Zr–N": 2.08, "Zr–O": 2.13}, "neighbours": {"Zr1, Zr9 and Zr14": "2 O at 2.13 to 2.27 Å and 4 N at 2.13 to 2.26 Å", "Zr2, Zr7, Zr11 and Zr13": "5 N at 2.11 to 2.27 Å and 1 O at 2.20 to 2.30 Å", "Zr3": "4 N at 2.13 to 2.28 Å and 2 O at 2.15 and 2.17 Å", "Zr4, Zr5, Zr8 and Zr15": "4 N at 2.09 to 2.25 Å and 2 O at 2.21 to 2.30 Å", "Zr6, Zr12 and Zr16": "3 N at 2.09 to 2.23 Å and 3 O at 2.13 to 2.27 Å", "Zr10": "3 N (1 at 2.08, 1 at 2.10 and 1 at 2.13 Å) and 3 O (2 at 2.23 and 1 at 2.28 Å)", "O1, O2, O3, O4, O6, O7 and O8": "4 Zr at 2.13 to 2.30 Å", "O5": "4 Zr at 2.15 to 2.26 Å", "N1, N2, N3, N4, N7, N8, N9, N10, N11, N12, N15 and N16": "4 Zr at 2.08 to 2.28 Å", "N5 and N6": "4 Zr at 2.09 to 2.20 Å", "N13 and N14": "4 Zr at 2.12 to 2.27 Å"}, "shortest_distances_of_other_pairs_Å": {"Zr–Zr": 3.23}, "lowest_mixture_of_other_formulas": [{"formula": "Zr3O3N2", "space_group": "Cm", "share_of_atoms": 0.533, "formation_energy_eV_per_atom": -2.903, "structure_is_from": "the Materials Project"}, {"formula": "Zr3N4", "space_group": "Pnma", "share_of_atoms": 0.467, "formation_energy_eV_per_atom": -1.806, "structure_is_from": "the Materials Project"}], "energy_above_that_mixture_meV_per_atom": -8}, "notes_on_the_results": {"notes": ["Through its 1 to 3 O and 3 to 5 N, each Zr shares edges with 6 Zr, and corners with 6 Zr (Zr–N/O–Zr 121 to 130°).", "The crystal lies 6 meV per atom above another structure of this formula, one from the Materials Project in space group P1 too but with its atoms arranged differently. That structure has a formation energy of −2.404 eV per atom and 13.1 Å³ per atom, and is listed with 40 atoms in its primitive cell. On its own mesh of k-points, that structure's gap is 2.1 eV in r²SCAN.", "No moments survive from a start with parallel spins.", "The band gap is indirect, from a point near k = (0.2, 0.2, −0.2) to Γ. At their nearest, the two edges' k-points lie 0.25 Å⁻¹ apart. The least direct gap lies at Γ. Here k is in the reciprocal axes of the conventional cell."]}, "run_times": {"relaxation_and_ground_state": ["The learned potential PET-MAD, first guess at the structure, which DFT may not use (40 atoms): 14 s on 4 vCPUs (AMD EPYC).", "r²SCAN single point, 2 runs (40 atoms): 50 s (3×3×3 k-mesh, spin-polarised) and 82 s (96 k-points) on 16 vCPUs (Intel Xeon).", "r²SCAN relaxation (40 atoms, 3×3×3 k-mesh, 6 steps): 39 s on 16 vCPUs (Intel Xeon).", "r²SCAN single point with band energies, 2 runs (40 atoms, 3×3×3 k-mesh): 33 s (bands at 22 k-points) and 86 s (bands at 120 k-points) on 16 vCPUs (Intel Xeon).", "Together these used 78 vCPU-minutes."]}}